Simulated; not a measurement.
{"formula": "V4O3F9", "space_group": "P1", "property": "band gap", "method": {"name": "HSE06, without phonons or spin–orbit coupling", "program": "dft", "known_error": "In our tests on seven magnetic oxides of Ti or V, HSE06's gap was 0.9 to 2.2 eV wider than the measured one."}, "notes": ["The least direct gap is taken within one spin.", "Excitations within a partly filled d shell can absorb light far below this gap.", "Coordinates of k are in the reciprocal axes of the conventional cell.", "The remaining notes are on the crystal's structure and ground state.", "r²SCAN+U can choose the wrong magnetic order, or give one to a crystal that really has none."], "caution": "The crystal's structure or ground state is in some doubt; see the notes after the results.", "values": {"band_gap_eV": 2.91, "gap_type": "indirect", "valence_top_at": "zone-boundary point k = (0, 0.5, 0)", "conduction_bottom_at": "Γ", "least_direct_gap_eV": 3.07, "least_direct_gap_at": "Γ", "sizes_of_the_largest_moments_within_atomic_spheres_μB": {"V": 1.49, "O": 0.15}}, "structure": {"cell": {"a": 5.115, "b": 5.317, "c": 7.39, "alpha": 87.13, "beta": 90.01, "gamma": 89.45}, "sites": [["V", "1a", 0, 0, 0], ["V", "1a", 0.0434, 0.0323, 0.5079], ["V", "1a", 0.4818, 0.5268, 0.9934], ["V", "1a", 0.533, 0.5427, 0.4918], ["O", "1a", 0.287, 0.2095, 0.5479], ["O", "1a", 0.2993, 0.7811, 0.9588], ["O", "1a", 0.7085, 0.7889, 0.4554], ["F", "1a", 0.1018, 0.9979, 0.2517], ["F", "1a", 0.2, 0.2961, 0.9459], ["F", "1a", 0.2072, 0.7058, 0.5546], ["F", "1a", 0.3984, 0.4959, 0.2513], ["F", "1a", 0.6082, 0.4916, 0.7488], ["F", "1a", 0.6941, 0.2132, 0.0474], ["F", "1a", 0.7908, 0.2904, 0.4422], ["F", "1a", 0.7999, 0.6994, 0.0511], ["F", "1a", 0.8938, 0.0005, 0.7493]], "relaxed_in": "r²SCAN+U (U = 1 eV on V)", "starting_structure": "a calculated one from the Alexandria database"}, "ground_state": {"method": "r²SCAN+U", "program": "dft", "energy_above_hull_meV_per_atom": 18, "band_gap_eV": 1.43, "magnetic_order": "ferrimagnetic", "kind_of_order_is_decided_in_this_method": false}, "notes_on_the_results": {"notes": ["Both edges belong to the majority spin.", "The remaining notes are on the crystal's structure and ground state.", "Another structure of this formula, one from the Materials Project in space group P1 too but with its atoms arranged differently, lies 17 meV per atom below the crystal.", "The magnetic order is undecided, since the lowest states are too close to rank with confidence."]}, "run_times": {"this_property": ["HSE06 single point with band energies (16 atoms, 32 k-points, bands at 2 k-points, spin-polarised): 85 s on 16 vCPUs (Intel Xeon)."]}}